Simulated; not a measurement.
{"formula": "Nd2ZrSe5", "space_group": "Pnma", "property": "effective masses", "method": {"name": "r²SCAN without spin–orbit coupling or phonons, as the bare bands' conductivity masses, averaged over each edge's carriers at 300 K", "program": "Our DFT code and BoltzTraP2 26.3.1", "known_error": "We have no test with 4f electrons in the core, and in our tests against HSE06 with spin–orbit coupling, r²SCAN's mean masses were 8% off for the electrons of 12 semiconductors and 13% off for the holes of nine, which were mostly too light."}, "notes": ["A carrier's mass is the harmonic mean over directions.", "The distance to the next band is the least at one k-point, among the states within 0.1 eV of the edge.", "Real 4f levels, which are left out, can lie within the gap, and then take the place of a band edge.", "The remaining notes are on the crystal's structure and ground state.", "Nd is calculated as trivalent, with its 4f electrons held in the core, so their moment and levels are left out. Its PAW file is pslibrary's, regenerated with an added f projector that was set by agreement with VASP."], "structure": {"cell": {"a": 12.259, "b": 8.311, "c": 7.743}, "sites": [["Nd", "8d", 0.1777, 0.0028, 0.0303], ["Zr", "4c", 0.4931, 0.25, 0.0775], ["Se", "4c", 0.2066, 0.25, 0.3176], ["Se", "4c", 0.3183, 0.25, 0.8382], ["Se", "4c", 0.4957, 0.25, 0.4455], ["Se", "8d", 0.0882, 0.0367, 0.6633]], "relaxed_in": "r²SCAN", "starting_structure": "a calculated one from the Materials Project"}, "values": {"electron_mass_mₑ": 0.68, "electron_masses_by_direction_mₑ": {"along b": 0.44, "along c": 0.89, "along a": 0.94}, "electron_density_of_states_mass_mₑ": 0.67, "effective_density_of_conduction_states_at_300_K_per_cm3": 1.4e+19, "conduction_bottom_at": "Γ", "distance_to_the_next_conduction_band_eV": 0.35, "hole_mass_mₑ": 0.54, "hole_masses_by_direction_mₑ": {"along c": 0.36, "along b": 0.61, "along a": 0.88}, "hole_density_of_states_mass_mₑ": 0.53, "effective_density_of_valence_states_at_300_K_per_cm3": 9.6e+18, "valence_top_at": "Γ", "distance_to_the_next_valence_band_eV": 0.22}, "ground_state": {"method": "r²SCAN", "program": "our DFT code", "energy_above_hull_meV_per_atom": 0, "magnetic_order_without_4f_moments": "none"}, "notes_on_the_results": {"notes": ["The remaining notes are on the crystal's structure and ground state.", "At its size, the gap in r²SCAN is typically 20 to 40% too narrow, by our tests, and can be under half the real one."]}, "run_times": {"this_property": ["Our DFT code, r²SCAN single point with band energies, 6 runs (32 atoms, 18 k-points): from 12 s (bands at 20 k-points) to 2.4 min (bands at 172 k-points) on 16 vCPUs, summing to 7.3 min.", "BoltzTraP2, band interpolation and Boltzmann transport (32 atoms, 5 bands, 330 irreducible k-points): 5 s on 4 vCPUs (Intel Xeon).", "Together these used 1.9 vCPU-hours."]}}